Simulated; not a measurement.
{"formula": "ZrZn2", "space_group": "Fd-3m", "property": "sound speeds, the Debye temperature, and rough estimates of the thermal conductivity", "method": {"name": "Christoffel's equation for sound, starting from the crystal as relaxed in r²SCAN+D4", "program": "dft", "run_in": "r²SCAN+D4", "by_quantity": ["Debye temperature, longitudinal speed of sound, transverse speed of sound: r²SCAN+D4, from the elastic constants"], "in_general": "The elastic constants, from strained cells in the ground state's own method, give the speeds and the Debye temperature. Cahill's model gives the conductivity of a glass, and Slack's formula a rough one for the crystal, with no scattering calculated and the anharmonicity guessed from Poisson's ratio. In our test on 51 measured crystals, with r²SCAN's elastic constants, Slack's was typically off by a factor of 2.6, either way. The ground state's own program gives the stresses. Our own scripts fit the elastic constants to them, and apply the published formulas."}, "values": {"longitudinal_sound_speed_of_a_polycrystal_in_km/s": 5.36, "shear_sound_speed_of_a_polycrystal_in_km/s": 3.16, "Debye_mean_of_the_sound_speeds_in_km/s": 3.5, "highest_sound_speed_in_any_direction_in_km/s": 5.4, "lowest_sound_speed_in_any_direction_in_km/s": 3.09, "acoustic_impedance_of_a_polycrystal_in_MRayl": 40.1, "Debye_temperature_from_the_elastic_constants_in_K": 410, "least_lattice_thermal_conductivity_at_300_K_by_Cahill's_model_in_W/(m_K)": 0.9, "lattice_thermal_conductivity_at_300_K_by_Slack's_formula_in_W/(m_K)": null}, "structure": {"origin_choice": 2, "cell": {"a": 7.335}, "sites": [["Zr", "8a", 0.125, 0.125, 0.125], ["Zn", "16d", 0.5, 0.5, 0.5]], "relaxed_in": "r²SCAN+D4", "starting_structure": "a measured one from the Crystallography Open Database"}, "notes_on_the_results": {"notes": ["Sound, from the elastic constants by the DFT code's r²SCAN+D4: in a polycrystal 5.36 km/s lengthwise and 3.16 in shear, from a bulk modulus of 116 GPa, a shear modulus of 74.6 GPa and a density of 7.47 g/cm³. Its acoustic impedance is 40.1 MRayl.", "The three waves' speeds in km/s are 5.31, 3.21 and 3.21 along a. Over all directions they range from 3.09 to 5.40.", "Debye temperature: 410 K, from a mean speed of 3.50 km/s, which is over the single crystal's directions and weights the slowest waves most.", "Cahill's model gives 0.90 W/(m K) at 300 K for the conductivity that its lattice would have as a glass, which is roughly the least that it could have.", "In r²SCAN+D4 it is a metal, whose electrons carry and scatter heat, so Slack's estimate is left out.", "A scan of these strained cells with the program dftd4 found no sharp step in D4."]}, "run_times": {"this_calculation": ["r²SCAN+D4 relaxation in a fixed cell for the elastic constants, 3 runs (6 atoms, 13×13×13 k-mesh, spin-polarised): from 15 s (1 step) to 61 s (3 steps) on 16 vCPUs, summing to 2.2 min.", "dftd4, D4 dispersion coefficients under strain (6 atoms): 2 s on 4 vCPUs (AMD EPYC).", "Together these used 35 vCPU-minutes."]}}